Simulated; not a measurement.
{"title": "GeCl₂ leaving (*Ge)GeCl₃, on Ge(111), with one Cl on each top Ge atom (after 2 HCl)", "sort": "elimination of a divalent product", "process": "chemical etching, by neutral molecules or atoms in a vacuum, with no ions, light or solvent", "equation": "(*Ge)GeCl₃ → *GeCl + GeCl₂(g)", "notation": "A star marks an atom that is bound to the rest of the solid, a dot a dangling bond, and (g) one molecule or atom in the gas.", "surface": "Ge(111), with one Cl on each top Ge atom. The surface had already been through (*Ge)₃GeCl + HCl(g) → (*Ge)₂GeCl₂ + *GeH. Then came (*Ge)₂GeCl₂ + HCl(g) → (*Ge)GeCl₃ + *GeH. Each earlier step gave the lowest such product that a search found, whatever its barrier.", "series": [{"series": "A surface atom hands back one end group and leaves with two (the atom's end groups: Cl₃; the atom's bonds to the solid: 1; the earlier steps: 2 × HCl; the group that moves: Cl)", "what_changes": "the surface and its site", "here": "Ge(111), with one Cl on each top Ge atom; site 1; (*Ge)GeCl₃"}], "method": {"slab": "The slab was cut from the bulk crystal, with 3 bilayers and an H-capped back. The lowest bilayer and its H are held. For this record DFT relaxed all but the 27 held atoms of the slab's 76 (Ge₅₄H₁₁Cl₁₁), in a periodic cell of 12.00 by 12.00 Å at 120° (1.25 nm²) that is 27.5 Å high.", "dft": "Plane-wave PAW DFT, with a cutoff of 510 eV (around which the plane waves fade out), a 2×2 mesh of k-points shifted from Γ by 0.5 and 0.5 of a step, Gaussian smearing of 0.01 eV and a dipole correction. Each gas is one molecule in a box, at the same cutoff. Structures were converged on r²SCAN+rVV10's own forces, to 0.03 eV/Å unless a doubt says otherwise, by our optimiser, in which a learned potential only chooses the next point. Each energy is then a single point with a search for lower electronic states, magnetic ones included. The values in HSE06-D3(BJ), rev-vdW-DF2 and RPBE are such single points on r²SCAN+rVV10's structures, and not those methods' own minima or saddles. RPBE has no dispersion term, so can put a state that dispersion binds, as it does a large adsorbed molecule, far too high.", "search": "Paths were searched with the potential PET-MAD (PET-MAD-S 1.6, learned from r²SCAN without spin), with D3(BJ) added. From 3 choices of reacting atoms it relaxed 104 poses with the bonds half made, tried to climb from 10 of them to saddles, and drove the bonds from 10 other starts, and found 7 paths, repeats included. 2 of the lowest paths were then tried in DFT. The record gives the lowest, preferring those without side reactions. Each saddle has a negative curvature in DFT, and was followed down on both sides. A lower path, or another reaction altogether, may exist. Beside those counts, a second search from 30 new starts, with another learned potential, offered DFT one further path. The lowest product was also sought by a second search, from new starts.", "clusters": "A value “on a cluster” is the slab's in HSE06-D3(BJ), plus the named method's less HSE06-D3(BJ)'s on H9Cl3Ge5, which is cut from each structure around the reacting atoms, with H on its 9 cut bonds. A gas is its own cluster. Those runs are the DFT code's, all-electron and scalar-relativistic, with the functionals in x2c-TZVPPall with added diffuse functions, and with no counterpoise correction. CCSD(T) is on restricted Hartree–Fock orbitals, with a frozen core and frozen natural orbitals, in x2c-TZVPPall, and MP2 adds the step to x2c-QZVPPall with diffuse functions, without extrapolating. Whatever the cluster leaves out, such as most of a molecule's binding by dispersion, stays the hybrid's.", "zero_point_terms": "They are harmonic, from the vibrations of 8 atoms at and around the reacting bonds, with all the others held.", "warnings": "The optimiser's points go through the program's interface for dynamics, which can warn of a trajectory's energy whenever the search jumps to an unrelated structure. A real change of electronic state at a given structure shows against its single point, and is then listed as a doubt."}, "known_errors": ["Against seven measured activation energies of eliminations from silanes, halodisilanes and germanes in the gas, r²SCAN+rVV10 with zero-point terms was off by 0.18 eV on average (8%), and missed our mark on the changes between like reactions (0.28 eV off, or about 100% of their mean size). On those molecules ωB97M-V (7%) and CCSD(T) (5%) met our marks. Taking SiF₂, SiCl₂, GeCl₂ or GeBr₂ out of a whole dimer on a perfect (100) terrace needed about twice the energy that their measured desorption temperatures imply (2.1 eV or 93% more, for an assumed prefactor of 10¹⁴ per second), which missed our mark, so a real face probably loses them by another route.", "In a random 44 steps with a whole barrier, a harder search from another seed moved that by a mean 0.04 eV (3%), and lowered no highest saddle by over 0.05 eV, but in two it found only a barrier 0.3 or 0.5 eV (5 or 48%) higher. Of eight with a partial or stray path, it lowered one by 1.05 eV (75% of those barriers' mean). Of 11 with no barrier, it gave a saddle in one. ", "Energies are electronic ones, extrapolated to no smearing, with no zero-point, thermal or entropy terms and no spin–orbit coupling. They hold for this slab and coverage, and the slab's size wasn't varied for this case.", "A surface that earlier steps prepared may not be in its lowest form. ", "The earlier steps leave the group in a pit, where its neighbours' new atoms can press on it, and its leaving relieves that strain. "], "doubts": ["Some of these results are doubtful; see the notes after them."], "reacting_bonds": {"mechanism_searched": "The reacting Ge atom hands Cl to the Ge atom below it, and leaves.", "site_and_mechanism": "directly", "bonds_to_form": ["Ge40–Cl73"], "bonds_to_break": ["Ge46–Cl73", "Ge46–Ge40"]}, "outcome": "Two saddles were found on the path. On its path the group first parts from its back bond, and only then hands over its Cl.", "values": [{"quantity": "barrier", "definition": "The energy of saddle 1 less that of the surface before the step. It's the path's largest rise from a minimum to a later saddle.", "eV": {"r²SCAN+rVV10": 0.4, "CCSD(T) on a cluster": null, "HSE06-D3(BJ)": 0.47, "rev-vdW-DF2": 0.11, "RPBE": -0.44, "ωB97M-V on a cluster": null}, "agreement": "The slab's 3 methods with dispersion span 0.36 eV, or 90% of r²SCAN+rVV10's value. RPBE, without dispersion, has the opposite sign to r²SCAN+rVV10.", "zero_point_term_to_add_eV": {"r²SCAN+rVV10": -0.03}}, {"quantity": "reverse barrier", "definition": "The energy of saddle 1 less that of the path's end. It's the largest such rise on the way back from the path's end.", "eV": {"r²SCAN+rVV10": 0.71, "CCSD(T) on a cluster": null, "HSE06-D3(BJ)": 0.82, "rev-vdW-DF2": 0.67, "RPBE": 0.98, "ωB97M-V on a cluster": null}, "agreement": "The slab's 3 methods with dispersion span 0.15 eV, or 21% of r²SCAN+rVV10's value.", "zero_point_term_to_add_eV": {"r²SCAN+rVV10": 0.01}}, {"quantity": "largest rise", "definition": "Each method's own largest rise from one state to a later one, between the reactants and the products, among the states that it calculated. In r²SCAN+rVV10 it's from the surface before the step to saddle 1.", "eV": {"r²SCAN+rVV10": 0.4, "CCSD(T) on a cluster": null, "HSE06-D3(BJ)": 0.47, "rev-vdW-DF2": 0.32, "RPBE": 0.0, "ωB97M-V on a cluster": null}, "agreement": "The slab's 3 methods with dispersion span 0.15 eV, or 37% of r²SCAN+rVV10's value.", "zero_point_term_to_add_eV": {"r²SCAN+rVV10": -0.03}}, {"quantity": "reaction energy", "definition": "The energy of the products apart less that of the surface before the step. It's negative where the step releases energy. The surface after is the lowest of 2 relaxed forms.", "eV": {"r²SCAN+rVV10": 0.03, "CCSD(T) on a cluster": -0.04, "HSE06-D3(BJ)": 0.1, "rev-vdW-DF2": -0.24, "RPBE": -1.59, "ωB97M-V on a cluster": -0.14}, "agreement": "The slab's 3 methods with dispersion disagree on the sign, and span 0.34 eV. CCSD(T) on a cluster has the opposite sign to r²SCAN+rVV10. ωB97M-V on a cluster has the opposite sign to r²SCAN+rVV10.", "zero_point_term_to_add_eV": {"r²SCAN+rVV10": -0.05}}, {"quantity": "reaction energy before anything leaves", "definition": "The energy of the path's end less that of the surface before the step.", "eV": {"r²SCAN+rVV10": -0.32, "CCSD(T) on a cluster": -0.44, "HSE06-D3(BJ)": -0.35, "rev-vdW-DF2": -0.56, "RPBE": -1.42, "ωB97M-V on a cluster": -0.56}, "agreement": "The slab's 3 methods with dispersion agree on the sign, and span 0.24 eV, or 75% of r²SCAN+rVV10's value. RPBE, without dispersion, has the same sign as r²SCAN+rVV10.", "zero_point_term_to_add_eV": {"r²SCAN+rVV10": -0.04}}, {"quantity": "desorption energy of what leaves", "definition": "The energy of the products apart less that of the path's end. It includes the surface's relaxation afterwards, and no barrier to it was searched for.", "eV": {"r²SCAN+rVV10": 0.35, "CCSD(T) on a cluster": 0.4, "HSE06-D3(BJ)": 0.45, "rev-vdW-DF2": 0.32, "RPBE": -0.17, "ωB97M-V on a cluster": 0.42}, "agreement": "The slab's 3 methods with dispersion agree on the sign, and span 0.13 eV, or 37% of r²SCAN+rVV10's value. RPBE, without dispersion, has the opposite sign to r²SCAN+rVV10.", "zero_point_term_to_add_eV": {"r²SCAN+rVV10": -0.01}}], "notes": ["A separate search over sites and conformers found no product of this equation alone that lies more than 0.05 eV below this path's.", "CCSD(T) on a cluster gave no energy for saddle 1 and saddle 2. A closed shell or a doublet on the cluster can't stand for the slab's spin.", "ωB97M-V on a cluster gave no energy for saddle 1 and saddle 2. A closed shell or a doublet on the cluster can't stand for the slab's spin."], "states": {"about": "All of these are r²SCAN+rVV10's, unless a key names another method. An atom's number is its place in the cell, and a bonded neighbour is any atom within about 1.3 times the sum of the covalent radii, which at a saddle can be a mere contact. Energies count from the surface before the step, with any arriving gas far away. An imaginary wavenumber is from DFT's curvature along a direction that the optimiser's model gave, so its size is a lower limit. Bader's charges are left out where their basins were doubtful, and on a slab with covalent bonds between like atoms, where their signs can mislead. Löwdin's are on another scale, and are too positive by the electrons that their orbitals miss, as their mean shows. Atoms' moments are Hirshfeld's. A slab's gap and edges are those of the whole thin slab at its k-points, surface states and underside included, so they aren't the material's own. Those points omit Γ, so they can overstate even the slab's gap, and serve only to compare states. Where a molecule has no bound empty level, its LUMO is a state of its box. The dipole is the whole cell's, and is positive where its positive end is on top.", "in_order": [{"state": "the surface before the step", "is": "a minimum", "energy_eV": 0.0, "lengths_Å": {"Ge40–Cl73": 3.85, "Ge46–Cl73": 2.15, "Ge46–Ge40": 2.61}, "bonded_neighbours_Å": {"Ge40": "Ge49 2.44, Ge50 2.44, Ge46 2.61, Ge31 2.64", "Ge46": "Cl64 2.14, Cl73 2.15, Cl75 2.15, Ge40 2.61", "Cl73": "Ge46 2.15"}, "loewdin_charges_e": {"Ge40": -0.02, "Ge46": 0.72, "Cl73": -0.19, "mean of all atoms": 0.03}, "gap_eV": {"r²SCAN+rVV10": 1.02, "HSE06-D3(BJ)": 1.43}, "band_edges_from_the_vacuum_eV": {"r²SCAN+rVV10": {"highest_filled": -6.35, "lowest_empty": -5.33}, "HSE06-D3(BJ)": {"highest_filled": -6.59, "lowest_empty": -5.16}}, "dipole_e_Å": -1.17}, {"state": "the path's start", "is": "a minimum", "energy_eV": 0.0, "lengths_Å": {"Ge40–Cl73": 4.19, "Ge46–Cl73": 2.15, "Ge46–Ge40": 2.61}}, {"state": "saddle 1", "is": "a saddle", "energy_eV": 0.4, "lengths_Å": {"Ge40–Cl73": 4.32, "Ge46–Cl73": 2.19, "Ge46–Ge40": 3.63}, "angles_deg": {"Ge46–Cl73–Ge40": 57, "Ge46–Ge40–Cl73": 30}, "imaginary_wavenumber_per_cm": 65, "bonded_neighbours_Å": {"Ge40": "Ge49 2.44, Ge50 2.44, Ge31 2.53", "Ge46": "Cl75 2.17, Cl64 2.17, Cl73 2.19", "Cl73": "Ge46 2.19"}, "loewdin_charges_e": {"Ge40": 0.0, "Ge46": 0.66, "Cl73": -0.23, "mean of all atoms": 0.03}, "moments_muB": {"cell": 0.0, "Ge46": 0.19, "Ge40": -0.15}, "gap_eV": {"r²SCAN+rVV10": 0.18, "HSE06-D3(BJ)": 0.41}, "dipole_e_Å": -1.36}, {"state": "intermediate 1", "is": "a minimum", "energy_eV": 0.09, "lengths_Å": {"Ge40–Cl73": 3.65, "Ge46–Cl73": 2.18, "Ge46–Ge40": 4.66}}, {"state": "intermediate 2", "is": "a minimum", "energy_eV": 0.17, "lengths_Å": {"Ge40–Cl73": 3.6, "Ge46–Cl73": 2.19, "Ge46–Ge40": 4.71}}, {"state": "saddle 2", "is": "a saddle", "energy_eV": 0.28, "lengths_Å": {"Ge40–Cl73": 2.86, "Ge46–Cl73": 2.28, "Ge46–Ge40": 4.73}, "angles_deg": {"Ge46–Cl73–Ge40": 134, "Ge46–Ge40–Cl73": 20}, "imaginary_wavenumber_per_cm": 113, "bonded_neighbours_Å": {"Ge40": "Ge49 2.44, Ge50 2.45, Ge31 2.50", "Ge46": "Cl64 2.17, Cl75 2.17, Cl73 2.28", "Cl73": "Ge46 2.28"}, "loewdin_charges_e": {"Ge40": 0.06, "Ge46": 0.71, "Cl73": -0.23, "mean of all atoms": 0.03}, "moments_muB": {"cell": 0.0, "Ge46": 0.37, "Ge40": -0.32, "Cl64": 0.12, "Cl75": 0.12}, "gap_eV": {"r²SCAN+rVV10": 0.28, "HSE06-D3(BJ)": 0.52}, "dipole_e_Å": -1.2}, {"state": "the path's end", "is": "a minimum", "energy_eV": -0.32, "lengths_Å": {"Ge40–Cl73": 2.23, "Ge46–Cl73": 3.31, "Ge46–Ge40": 4.94}, "bonded_neighbours_Å": {"Ge40": "Cl73 2.23, Ge49 2.43, Ge50 2.43, Ge31 2.59", "Ge46": "Cl75 2.19, Cl64 2.19", "Cl73": "Ge40 2.23"}, "loewdin_charges_e": {"Ge40": 0.25, "Ge46": 0.57, "Cl73": -0.2, "mean of all atoms": 0.03}, "gap_eV": {"r²SCAN+rVV10": 1.43, "HSE06-D3(BJ)": 1.83}, "dipole_e_Å": -1.32}, {"state": "the surface after the step", "is": "a minimum", "lengths_Å": {"Ge40–Cl73": 2.21}, "bonded_neighbours_Å": {"Ge40": "Cl73 2.21, Ge49 2.42, Ge50 2.42, Ge31 2.58", "Cl73": "Ge40 2.21"}, "loewdin_charges_e": {"Ge40": 0.25, "Cl73": -0.21, "mean of all atoms": 0.03}, "gap_eV": {"r²SCAN+rVV10": 1.46, "HSE06-D3(BJ)": 1.84}, "band_edges_from_the_vacuum_eV": {"r²SCAN+rVV10": {"highest_filled": -6.35, "lowest_empty": -4.9}, "HSE06-D3(BJ)": {"highest_filled": -6.6, "lowest_empty": -4.76}}, "dipole_e_Å": -1.16}, {"state": "the leaving gas", "is": "a molecule of GeCl₂", "bonded_neighbours_Å": {"Ge46": "Cl75 2.18, Cl64 2.18"}, "loewdin_charges_e": {"Ge46": 0.61, "mean of all atoms": 0.05}, "homo_lumo_gap_eV": {"r²SCAN+rVV10": 3.62, "HSE06-D3(BJ)": 4.37}}]}, "structures": {"about": "Positions in Å of the reacting groups and the atoms that hold them, with the vacuum along +z. The minima and saddles are r²SCAN+rVV10's. The slab is periodic in its plane, so two bonded atoms may be printed a cell apart.", "the path's start": "Ge31 5.94 8.00 11.84; Ge40 6.12 8.07 14.48; Ge46 4.90 7.49 16.72; Ge49 8.24 6.93 14.84; Ge50 6.10 10.48 14.91; Cl64 6.07 7.36 18.50; Cl73 3.56 5.83 16.91; Cl75 3.53 9.08 17.17", "saddle 1": "Ge31 5.96 8.05 11.77; Ge40 5.95 8.05 14.30; Ge46 4.94 7.46 17.73; Ge49 8.06 6.95 14.82; Ge50 6.05 10.43 14.82; Cl64 5.89 6.10 19.12; Cl73 3.14 6.36 17.12; Cl75 4.17 8.95 19.11", "saddle 2": "Ge31 5.99 8.07 11.69; Ge40 5.94 8.05 14.19; Ge46 5.38 7.72 18.87; Ge49 7.99 6.92 14.87; Ge50 6.00 10.40 14.87; Cl64 5.39 5.74 19.77; Cl73 4.76 7.39 16.71; Cl75 3.72 8.78 19.78", "the path's end": "Ge31 5.93 8.04 11.78; Ge40 6.20 8.20 14.35; Ge46 5.79 7.99 19.26; Ge49 8.19 6.92 14.89; Ge50 6.10 10.57 14.89; Cl64 5.32 5.86 19.48; Cl73 4.99 7.52 16.09; Cl75 3.78 8.82 19.57"}, "notes_on_the_results": {"doubts": ["The layer is crowded, with a Cl of the reacting atom 2.93 Å from another atom's, and the energies include that strain or its relief.", "In intermediate 1 and intermediate 2 the total moment doesn't fit the number of electrons, since levels are partly filled over the k-points. That is no true spin state of one reacting site.", "The program warned of the electronic state or energy of saddle 1 (cancelled moments).", "The single point of intermediate 2 has a force of 0.31 eV/Å, where the run that made its structure had 0.02.", "The program warned of the electronic state or energy of saddle 2 (cancelled moments)."]}, "run_times": ["search for the lowest product with the learned potential PET-MAD and D3(BJ), 3 runs (74 to 76 atoms): 176 to 217 s each on 16 vCPUs (AMD EPYC, Intel Xeon).", "r²SCAN+rVV10 relaxation, with the learned potential PET-MAD choosing the steps, 10 runs (72 to 76 atoms): 53 to 283 s each on 16 vCPUs (AMD EPYC, Intel Xeon, Intel Xeon 6975P-C).", "r²SCAN+rVV10 single point, with a search for lower electronic states, 20 runs (72 to 76 atoms): 101 to 1,117 s each on 16 vCPUs (AMD EPYC, Intel Xeon).", "r²SCAN+rVV10 relaxation of a molecule in the DFT code, with the learned potential PET-MAD choosing the steps, 2 runs (2 to 3 atoms): 11 to 25 s each on 8 vCPUs (AMD EPYC).", "r²SCAN+rVV10 single point of a molecule in the DFT code, with a search for lower electronic states, 2 runs (2 to 3 atoms): 14 to 18 s each on 8 vCPUs (AMD EPYC).", "relaxations with the learned potential PET-MAD and D3(BJ) (76 atoms): 191 s on 8 vCPUs (AMD EPYC).", "search for the step's paths with the learned potential PET-MAD and D3(BJ) (76 atoms): 2,356 s on 16 vCPUs (AMD EPYC).", "starts for a second search with the learned potential PET-MAD and D3(BJ) (76 atoms): 351 s on 8 vCPUs (AMD EPYC).", "searches for saddles and their ends with a learned potential, and not DFT (76 atoms): 41 s on one shared H100.", "single points on a second search's paths with the learned potential PET-MAD and D3(BJ) (76 atoms): 32 s on 4 vCPUs (AMD EPYC).", "r²SCAN+rVV10 search for saddles and their ends in the DFT code, with the learned potential PET-MAD choosing the steps, 2 runs (76 atoms): 3,855 to 11,314 s each on 16 vCPUs (Intel Xeon).", "first guesses at the step's saddles with the learned potential PET-MAD and D3(BJ) (76 atoms): 308 s on 16 vCPUs (AMD EPYC).", "relaxations with a learned potential, and not DFT (73 atoms): 8 s on one shared H100.", "checks of the proposed structures with the learned potential PET-MAD and D3(BJ) (76 atoms): 26 s on 8 vCPUs (Intel Xeon).", "rev-vdW-DF2 single point of a molecule in the DFT code, with a search for lower electronic states (3 atoms): 14 s on 8 vCPUs (AMD EPYC).", "RPBE single point of a molecule in the DFT code, with a search for lower electronic states (3 atoms): 53 s on 8 vCPUs (Intel Xeon).", "HSE06-D3(BJ) single point of a molecule in the DFT code, with a search for lower electronic states (3 atoms): 94 s on 8 vCPUs (Intel Xeon).", "rev-vdW-DF2 single point, with a search for lower electronic states (76 atoms): 183 s on 16 vCPUs (Intel Xeon).", "RPBE single point, with a search for lower electronic states (76 atoms): 142 s on 16 vCPUs (Intel Xeon).", "HSE06-D3(BJ) single point, with a search for lower electronic states (76 atoms): 24 s on one H100.", "rev-vdW-DF2 single points on 4 structures in the DFT code, with a search for lower electronic states (76 atoms): 1,705 s on 16 vCPUs (Intel Xeon).", "RPBE single points on 4 structures in the DFT code, with a search for lower electronic states (76 atoms): 1,235 s on 16 vCPUs (Intel Xeon).", "HSE06-D3(BJ) single points on 4 structures in the DFT code, with a search for lower electronic states (76 atoms): 106 s on one H100.", "r²SCAN+rVV10 force constants by finite differences in the DFT code, 5 runs (73 to 76 atoms): 407 to 3,048 s each on 16 vCPUs (AMD EPYC, Intel Xeon).", "r²SCAN+rVV10 force constants by finite differences in the DFT code (3 atoms): 44 s on 8 vCPUs (AMD EPYC).", "single points of a molecule or a capped cluster in HSE06-D3(BJ), ωB97M-V, r²SCAN+rVV10, in a triple-zeta basis, in the DFT code, 4 runs (3 to 17 atoms): 7 to 46 s each on 8 vCPUs (Intel Xeon).", "CCSD(T) of a molecule or a capped cluster in a triple-zeta basis, with MP2 in a quadruple-zeta one, in the DFT code, 2 runs (17 atoms): 120 to 123 s each on 32 vCPUs (Intel Xeon).", "CCSD(T) of a molecule or a capped cluster in a triple-zeta basis, with MP2 in a quadruple-zeta one, in the DFT code (14 atoms): 75 s on 16 vCPUs (AMD EPYC).", "CCSD(T) of a molecule or a capped cluster in a triple-zeta basis, with MP2 in a quadruple-zeta one, in the DFT code (3 atoms): 15 s on 8 vCPUs (Intel Xeon)."]}